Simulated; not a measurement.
{"formula": "Ba2As6O11", "space_group": "P1", "property": "Seebeck coefficient against doping and temperature", "of": {"carriers": "holes"}, "method": {"name": "Boltzmann equation at a constant relaxation time, on HSE06's bands with spin–orbit coupling, as our own script fitted them to its levels and r²SCAN's", "program": "The DFT code and BoltzTraP2 26.3.1", "known_error": "In our only tests with gaps over 1 eV in r²SCAN, on three oxides and TiCoSb, whose gaps reach 2.2 eV, it fell short of all 14 measured coefficients, typically by a third. Our checks add no k-points between the lines that a note describes, so a value can occasionally be off by several times what they show, above all where many bands cross near an edge, as in a supercell."}, "notes": ["Each mass is that of one parabolic band with as many holes and the same conductivity or Seebeck coefficient.", "The values without an axis are for grains of all orientations side by side. In so low a symmetry the axes are the conductivity's principal ones, which are found anew at each doping and temperature.", "While one sign of carrier conducts, the coefficient depends on how the relaxation time changes with energy, and not on its length. The second set of values has scattering in proportion to the density of states, which in doped crystals missed measurements by more, nearly always falling short, and sometimes had the wrong sign.", "The highest power factor is sought among the dopings of 10¹⁷ to 10²¹ per cm³ that give the coefficient the carriers' own sign, and leave the Fermi level within 0.5 eV of the gap.", "Doping only moves the Fermi level in the static crystal's bands, which is crude at 10²¹ per cm³. Phonon drag and polarons are left out, and whether the crystal can be so doped or so heated isn't calculated.", "The remaining notes are on the crystal's structure and ground state.", "The gap in r²SCAN is typically 20 to 30% too narrow, by our tests."], "structure": {"cell": {"a": 5.278, "b": 7.129, "c": 9.105, "alpha": 71.04, "beta": 86.42, "gamma": 82.83}, "sites": [["Ba", "1a", 0, 0, 0], ["Ba", "1a", 0.4692, 0.6168, 0.8624], ["As", "1a", 0.0404, 0.897, 0.5439], ["As", "1a", 0.4887, 0.7026, 0.3467], ["As", "1a", 0.499, 0.1804, 0.2658], ["As", "1a", 0.507, 0.166, 0.7059], ["As", "1a", 0.969, 0.4379, 0.1805], ["As", "1a", 0.9818, 0.4286, 0.6164], ["O", "1a", 0.1142, 0.9579, 0.7], ["O", "1a", 0.2365, 0.71, 0.2395], ["O", "1a", 0.2379, 0.2655, 0.1332], ["O", "1a", 0.2361, 0.3325, 0.7545], ["O", "1a", 0.3532, 0.7672, 0.5164], ["O", "1a", 0.5249, 0.9853, 0.881], ["O", "1a", 0.597, 0.9484, 0.2354], ["O", "1a", 0.7231, 0.3052, 0.1222], ["O", "1a", 0.7378, 0.3207, 0.753], ["O", "1a", 0.9052, 0.6612, 0.6535], ["O", "1a", 0.964, 0.62, 0.0066]], "relaxed_in": "r²SCAN", "starting_structure": "a calculated one from the Alexandria database"}, "values": {"net_doping_per_cm3": [1e+18, 1e+19, 1e+20, 1e+21], "seebeck_coefficient_microvolt_per_K": {"300 K": [671, 473, 277, 92], "600 K": [726, 527, 329, 128], "900 K": [756, 557, 358, 159]}, "seebeck_coefficient_with_scattering_by_density_of_states_microvolt_per_K": {"300 K": [626, 428, 236, 68], "600 K": [699, 501, 303, 109], "900 K": [737, 538, 340, 144]}, "seebeck_coefficient_by_axis_microvolt_per_K": {"best conducting": {"300 K": [670, 472, 275, 80], "600 K": [714, 515, 316, 113], "900 K": [739, 540, 342, 143]}, "second": {"300 K": [676, 478, 284, 106], "600 K": [736, 537, 339, 134], "900 K": [755, 556, 357, 149]}, "third": {"300 K": [655, 457, 261, 100], "600 K": [751, 553, 356, 177], "900 K": [825, 627, 430, 243]}}, "conductivity_over_relaxation_time_1e18_per_ohm_m_s": {"300 K": [0.0058, 0.058, 0.56, 4.6], "600 K": [0.0041, 0.041, 0.41, 3.4], "900 K": [0.0031, 0.031, 0.31, 2.6]}, "conductivity_over_relaxation_time_by_axis_1e18_per_ohm_m_s": {"best conducting": {"300 K": [0.0095, 0.094, 0.93, 7.5], "600 K": [0.0064, 0.063, 0.62, 5.0], "900 K": [0.0045, 0.045, 0.44, 3.7]}, "second": {"300 K": [0.0063, 0.063, 0.61, 5.4], "600 K": [0.0049, 0.048, 0.48, 4.2], "900 K": [0.0038, 0.038, 0.37, 3.2]}, "third": {"300 K": [0.0016, 0.016, 0.15, 1.0], "600 K": [0.0012, 0.012, 0.11, 1.0], "900 K": [0.0011, 0.011, 0.11, 1.1]}}, "fermi_level_below_the_valence_band_top_eV": {"300 K": [-0.14, -0.08, -0.02, 0.07], "600 K": [-0.34, -0.22, -0.1, 0.04], "900 K": [-0.56, -0.38, -0.2, 0.0]}, "conductivity_mass_in_electron_masses": {"300 K": [4.9, 4.9, 5.0, 6.1], "600 K": [6.8, 6.8, 7.0, 8.3], "900 K": [9.0, 9.0, 9.2, 11]}, "seebeck_mass_in_electron_masses": {"300 K": [4.0, 4.0, 3.9, 3.3], "600 K": [3.0, 3.0, 3.0, 2.5], "900 K": [2.5, 2.5, 2.5, 2.2]}, "highest_power_factor_over_relaxation_time_1e10_W_per_m_K2_s": {"300 K": 5.6, "600 K": 6.7, "900 K": 7.0}, "doping_at_that_power_factor_per_cm3": {"300 K": 4e+20, "600 K": 5e+20, "900 K": 7e+20}, "seebeck_coefficient_at_that_power_factor_microvolt_per_K": {"300 K": 173, "600 K": 192, "900 K": 196}, "gap_of_these_bands_eV": 4.49}, "ground_state": {"method": "r²SCAN", "program": "dft", "energy_above_hull_meV_per_atom": 0, "magnetic_order": "none"}, "notes_on_the_results": {"notes": ["The bands are r²SCAN's, corrected by a fit to HSE06's own levels at 40 k-points. Near the edges the fit misses a point that is left out of it by about 3 meV, on average.", "The bands have a gap of 4.49 eV, against a gap of 3.70 eV in r²SCAN with spin–orbit coupling.", "Within 0.3 eV of their top, the valence bands have maxima at the zone-boundary point k = (0.5, 0, 0) (one valley). Here k is in the reciprocal axes of the conventional cell. Valleys with a barrier of under 15 meV between them count as one. Where two bands cross, the interpolation can make the crossing look like a valley.", "The sums count the calculated bands' states within 1.2 eV of the band edges, with BoltzTraP2's limit on the Fermi function's argument (fd._FD_XMAX) set to 60. For the second set, our script finds the mean squared velocity at each energy in bins of 0.005 meV, on up to eight randomly shifted k-meshes.", "BoltzTraP2 interpolated the bands from 610 k-points that symmetry leaves distinct, and misses further points near the edges by about 1 meV. The crystal's lattice planes lie up to 8.6 Å apart, so each k-point near a band edge was put on a line of 16 across the zone, at right angles to those planes. As a check, the sums were repeated with lines of half as many, and with a Fourier series that is smoother from one line to the next, each time with other random shifts. That changes the given tables of Seebeck coefficients and conductivities by 1% or less, with a coefficient's size taken as at least 86 μV/K and at most 500."]}, "run_times": {"this_property": ["r²SCAN+SOC single point with band energies, 5 runs (19 atoms, 36 k-points): from 36 s (bands at 26 k-points) to 91 s (bands at 81 k-points) on 16 vCPUs (AMD EPYC), summing to 5.3 min.", "Gaussian-process model of a hybrid's correction to the bands, 3 runs: 2 s each on 4 vCPUs (AMD EPYC), summing to 6 s.", "HSE06+SOC single point with band energies, 4 runs (19 atoms, 18 k-points, light settings): from 2.0 min (bands at 6 k-points) to 3.8 min (bands at 9 k-points) on 32 vCPUs (Intel Xeon), summing to 12 min.", "r²SCAN+SOC single point with band energies, 5 runs (19 atoms, 36 k-points): from 2.3 min to 4.3 min (both of those: bands at 81 k-points) on 16 vCPUs (Intel Xeon), summing to 17 min.", "BoltzTraP2, band interpolation and Boltzmann transport, 3 runs (19 atoms, 22 bands): from 25 s (306 irreducible k-points) to 30 s (610 irreducible k-points) on 4 vCPUs (AMD EPYC), summing to 82 s.", "BoltzTraP2, band interpolation and search for valleys (19 atoms, 22 bands, 212 irreducible k-points): 3 s on 4 vCPUs (AMD EPYC).", "Together these used 12 vCPU-hours."]}}